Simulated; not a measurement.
{"formula": "La3Ir3O11", "space_group": "Pn-3", "property": "relaxed structure and formation energy", "method": {"name": "r²SCAN", "program": "our DFT code", "known_error": "On oxides and halides in our tests, it missed measured formation enthalpies by 0.07 eV per atom and volumes by 1% on average. Its competing phases and elements may have used any of our builds. Put on one zero, their energies agreed within 0.13 meV per atom in nine of ten, but about one magnetic run in fifty ended in another state."}, "notes": ["A learned potential took the relaxation's first steps, and DFT finished it. No distortion of lower symmetry was looked for, except any that an order of spins or orbitals brings, so the crystal may be unstable against one.", "The values with spin–orbit coupling rest on a further run, with no atom moved and the spins started along c. All the others leave it out. In our tests on six compounds, our DFT code and VASP differed by 0.01 eV per atom on average in the coupling's effect on the formation energy.", "The hull is built from a list of measured and predicted phases of these elements, in the same method. Most of those were relaxed by a learned potential and then loosely by DFT, which in a few left the potential's cell as it was.", "In our tests the cohesive energies of 22 transition metals missed by 0.4 eV per atom on average, and a compound carries its elements' errors in proportion.", "The states at the Fermi level are averaged over about 0.1 eV.", "A label such as La1 counts that element's sites, in the structure's order.", "The formation energy is relative to double hcp La, fcc Ir and O₂ molecules.", "Our list of phases has no other structure of this formula, so none was compared.", "Without a U, r²SCAN can turn an insulating oxide or halide with moments into a metal.", "The magnetic orders were compared without spin–orbit coupling, which is strong on Ir, and can change which is lowest.", "r²SCAN can give a metal moments that are too large, or that the real one lacks, and can choose the wrong order."], "caution": "Some of these results are doubtful; see the notes after them.", "values": {"formation_energy_eV_per_atom": -2.205, "energy_above_hull_meV_per_atom": 0, "cohesive_energy_eV_per_atom": 5.99, "band_gap_eV": 0.0, "states_at_fermi_level_per_eV_per_atom": 0.24, "unenhanced_sommerfeld_coefficient_mJ_per_K2_per_mol_of_atoms": 0.56, "density_g_per_cm3": 9.06, "volume_Å3_per_atom": 12.61, "magnetic_order": "ferrimagnetic", "kind_of_order_is_decided_in_this_method": false, "net_moment_μB_per_formula_unit": 0.51, "formation_energy_with_spin_orbit_eV_per_atom": -2.232, "band_gap_with_spin_orbit_eV": 0.0, "dimensions_of_bonding": 3, "is_polar": false, "nearest_neighbours_Å": {"Ir–O": 1.98, "La–O": 2.33}, "neighbours": {"La1": "8 O (2 at 2.38 and 6 at 2.57 Å) [LaO₈ cube]", "La2": "9 O (3 at 2.33, 3 at 2.71 and 3 at 2.83 Å), 4 La (3 at 3.66 and 1 at 3.74 Å) and 3 Ir at 3.70 Å [3 more O at 3.50 Å]", "Ir": "6 O (4 at 1.98 and 2 at 2.02 Å) [IrO₆ octahedron, angles 82 to 102°]", "O1": "4 La (3 at 2.33 and 1 at 2.38 Å)", "O2": "2 Ir at 1.98 Å (98° apart) and 2 La at 2.83 Å", "O3": "2 Ir at 1.98 and 2.02 Å (127° apart) and 2 La at 2.57 and 2.71 Å"}, "shortest_distances_of_other_pairs_Å": {"Ir–Ir": 2.99, "La–Ir": 3.47}, "lowest_mixture_of_other_formulas": [{"formula": "La5Ir2O12", "space_group": "C2/m", "share_of_atoms": 0.559, "formation_energy_eV_per_atom": -2.809, "structure_is_from": "Alexandria"}, {"formula": "IrO2", "space_group": "P4_2/mnm", "share_of_atoms": 0.309, "formation_energy_eV_per_atom": -0.949, "structure_is_from": "the Materials Project"}, {"formula": "La2IrO6", "space_group": "P2_1/c", "share_of_atoms": 0.132, "formation_energy_eV_per_atom": -2.475, "structure_is_from": "Alexandria"}], "energy_above_that_mixture_meV_per_atom": -14}, "measured": ["Measured at an unlisted temperature: a = 9.499 Å (Abraham et al., Journal of the Less Common Metals, 1979; COD 1004066). The relaxed volume is 0.1% larger. In the measured cell, the relaxed fractional coordinates put every atom within 0.05 Å of its measured place.", "Measured: band gap 0.06 eV (onset of infrared optical conductivity below about 50 K).", "Measured: band gap 0.04 eV (single crystal, thermal activation of resistivity).", "Measured: volume 12.60 Å³/atom (diffraction)."], "structure": {"origin_choice": 2, "cell": {"a": 9.501}, "sites": [["La", "4b", 0, 0, 0], ["La", "8e", 0.3863, 0.3863, 0.3863], ["Ir", "12g", 0.0926, 0.75, 0.25], ["O", "8e", 0.1444, 0.1444, 0.1444], ["O", "12f", 0.614, 0.25, 0.25], ["O", "24h", 0.042, 0.0852, 0.747]], "relaxed_in": "r²SCAN", "before_relaxation": {"source": "a measured one from the Crystallography Open Database", "space_group": "Pn-3", "origin_choice": 2, "cell": {"a": 9.499}, "sites": [["La", "4b", 0, 0, 0], ["La", "8e", 0.3862, 0.3862, 0.3862], ["Ir", "12g", 0.0931, 0.75, 0.25], ["O", "8e", 0.1473, 0.1473, 0.1473], ["O", "12f", 0.6143, 0.25, 0.25], ["O", "24h", 0.0417, 0.0855, 0.7485]]}}, "notes_on_the_results": {"notes": ["Through its 8 O, La1 shares edges with 6 La and 6 Ir. Through its 9 O, La2 shares faces with 3 La, edges with 3 La and 3 Ir, and corners with 6 Ir. Through its 6 O, Ir shares edges with 4 La and 1 Ir, and corners with 4 La and 4 Ir (Ir–O–Ir 127°).", "The relaxed crystal is itself among the listed phases, one from the Materials Project, and the Materials Project or the COD lists a sample in its space group.", "The magnetic order is undecided, since the lowest states are too close to rank with confidence.", "Its states at the Fermi level have no value with spin–orbit coupling, since the ground state and the further runs with it and without it don't all have the same net moment, which may or may not be the coupling's doing.", "Spin–orbit coupling takes its largest spin moment from 0.44 to 0.14 μB."]}, "run_times": {"relaxation_and_ground_state": ["The learned potential PET-MAD, first guess at the structure, which DFT may not use (68 atoms): 32 s on 4 vCPUs (AMD EPYC).", "Our DFT code, r²SCAN single point, 11 runs: from 10 s (68 atoms, 32 k-points, light settings) to 6.7 min (136 atoms, 16 k-points, spin-polarised, light settings) on 16 vCPUs, summing to 19 min.", "Our DFT code, r²SCAN single point, 6 runs (68 atoms, 32 k-points, spin-polarised, light settings): 86 s to 5.1 min each on 4 vCPUs, summing to 19 min.", "Our DFT code, r²SCAN relaxation, 4 runs (68 atoms, 54 k-points, spin-polarised): from 74 s to 4.1 min (both of those: 6 steps) on 16 vCPUs (AMD EPYC), summing to 8.8 min.", "Our DFT code, r²SCAN single point, 4 runs (68 atoms, spin-polarised): from 82 s to 6.8 min (both of those: 32 k-points, light settings) on 16 vCPUs, summing to 15 min.", "Our DFT code, r²SCAN single point, 3 runs (68 atoms, 32 k-points, spin-polarised, light settings): 7.9 to 13 min each on 32 vCPUs, summing to 34 min.", "Our DFT code, r²SCAN single point, 3 runs (68 atoms, 32 k-points, spin-polarised, light settings): 19 s to 1.8 min each on one H100 GPU, summing to 2.5 min.", "Our DFT code, r²SCAN single point, with its SCF unconverged, 4 runs (68 atoms, 32 k-points, spin-polarised, light settings): 8.7 to 14 min each on 16 vCPUs (AMD EPYC), summing to 46 min.", "Our DFT code, r²SCAN relaxation (68 atoms, 54 k-points, spin-polarised, 6 steps): 19 min on 16 vCPUs (Intel Xeon).", "Our DFT code, r²SCAN single point with band energies, 2 runs (68 atoms, 108 k-points, spin-polarised): 2.5 min (bands at 20 k-points) and 3.2 min (bands at 32 k-points) on 16 vCPUs (AMD EPYC).", "Our DFT code, r²SCAN single point with density of states (68 atoms, 3×3×3 k-mesh, 6×6×6 k-mesh for the density of states, spin-polarised): 73 s on 16 vCPUs (AMD EPYC).", "Our DFT code, r²SCAN+SOC single point with density of states (68 atoms, 3×3×3 k-mesh, 6×6×6 k-mesh for the density of states): 1.8 h on 16 vCPUs (AMD EPYC).", "Together these used 79 vCPU-hours and 2.5 min of an H100."]}}